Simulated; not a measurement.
{"formula": "CaMoF5", "space_group": "C2/c", "property": "electric field gradients and quadrupole couplings", "method": {"name": "r²SCAN+U (U = 2.7 eV on Mo)", "program": "dft", "known_error": "In our tests on 74 crystals, none a known magnet or with a U, 83 quadrupole couplings lay typically 10% from the measured ones, but small ones can be far off, and in four salts with nearly degenerate d orbitals Fe's Mössbauer splittings were mostly 1.6 to 3 times too large."}, "notes": ["The gradients are for atoms at rest. Vzz is the tensor's principal value of largest size. A coupling is the size of eQVzz/h, for the isotope's tabulated quadrupole moment Q (Stone, IAEA, INDC(NDS)-0833, 2021). A site's number counts its element's sites in the structure's order.", "The gradients are those of the magnetic state, whose order, uneven filling of the orbitals or slight distortion can give a site a gradient or an asymmetry that the structure's symmetry forbids. Where it makes a site's atoms differ, the largest is given. An NQR line leaves out the hyperfine field of that order, which would split it.", "The remaining notes are on the crystal's structure and ground state.", "The gap in r²SCAN+U may be too narrow, but a U on Mo or W can also open a gap in a crystal that is really a metal.", "r²SCAN+U can choose the wrong magnetic order, or give one to a crystal that really has none."], "caution": "Some of these results are doubtful; see the notes after them.", "structure": {"cell": {"a": 9.272, "b": 6.746, "c": 7.821, "beta": 114.61}, "sites": [["Ca", "4e", 0, 0.4625, 0.25], ["Mo", "4a", 0, 0, 0], ["F", "4e", 0, 0.1056, 0.25], ["F", "8f", 0.0108, 0.3035, 0.9684], ["F", "8f", 0.2399, 0.0263, 0.6253]], "relaxed_in": "r²SCAN+U (U = 2.7 eV on Mo)", "starting_structure": "a calculated one from the Alexandria database"}, "values": {"sites": {"Ca": {"Vzz_1e21_V_per_m2": -3.2, "asymmetry": 0.21, "Vzz_axis": "towards a neighbouring F", "isotope": "43Ca", "quadrupole_coupling_size_MHz": 3.16, "highest_NQR_line_MHz": 0.674}, "Mo": {"Vzz_1e21_V_per_m2": 8.65, "asymmetry": 0.93, "isotope": "95Mo", "quadrupole_coupling_size_MHz": 4.6, "highest_NQR_line_MHz": 1.23}, "F1": {"Vzz_1e21_V_per_m2": 9.0, "asymmetry": 0.77}, "F2": {"Vzz_1e21_V_per_m2": 7.09, "asymmetry": 0.63}, "F3": {"Vzz_1e21_V_per_m2": 8.6, "asymmetry": 0.04}}}, "ground_state": {"method": "r²SCAN+U", "program": "dft", "energy_above_hull_meV_per_atom": 32, "magnetic_order": "ferromagnetic", "kind_of_order_is_decided_in_this_method": false}, "notes_on_the_results": {"notes": ["Where the asymmetry is near 1, Vzz's sign and axis say little.", "The remaining notes are on the crystal's structure and ground state.", "The magnetic order is undecided, since the lowest states are too close to rank with confidence.", "The gap depends on the order: in r²SCAN+U and on the same k-points, another state, with opposed spins and no net moment, has a gap that is 0.44 eV wider."]}, "run_times": {"this_property": ["r²SCAN+U single point with electric field gradients (14 atoms, 192 k-points, spin-polarised): 21 s on 16 vCPUs (AMD EPYC)."]}}